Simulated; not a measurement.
{"property": "core-level binding energies and their shifts (XPS)", "surface": "α-cristobalite SiO₂(101) with 4.9 single silanols per nm²", "species": "What this step leaves on the surface.", "step": "Oxidant's insertion, on α-cristobalite SiO₂(101) with 4.9 single silanols per nm²: first ZrCp(NMe₂)₃ binds at O–H and loses NMe₂ as HNMe₂; and in this step O₃ adds across a C–C bond of the grafted group's Cp", "equation": "O–Zr(C₅H₅)(NMe₂)₂* + O₃ → O–Zr(NMe₂)₂(C₅H₅O₃)*", "notation": "A star marks what is bound to the surface. The atoms before a grafted atom count the surface's hydrogens that its ligands have taken, and it may be bonded to more. Cp is cyclopentadienyl and NMe₂ is dimethylamido.", "molecules": ["ZrCp(NMe₂)₃, (cyclopentadienyl)tris(dimethylamido)zirconium", "O₃, ozone"], "structure_from": "r²SCAN+rVV10 in our DFT code relaxed it, after a search with a learned potential. In that functional the step's energy is -0.88 eV, where a negative one is downhill. That doesn't show that the step occurs, and the product may have lower forms.", "series": ["Core levels after a step on several surfaces: first ZrCp(NMe₂)₃ binds at X–H and loses NMe₂ as HNMe₂; and in this step O₃ adds across a C–C bond of the grafted group's Cp, changing the surface", "Core levels after a step on α-cristobalite SiO₂(101) with 4.9 single silanols per nm²: first M(C₅H₅)(NMe₂)₃ binds at O–H and loses NMe₂ as HNMe₂; and in this step O₃ adds across a C–C bond of the grafted group's Cp, changing the central atom M"], "slab": "The slab was cut from the bulk crystal, with two sheets of tetrahedra. Its lowest layers are held at the bulk's places, and their cut bonds are capped with H. Its top was annealed with the learned potential PET-MAD-S 1.6, and r²SCAN+rVV10 then chose among several forms. Here its cell has 67 O, 32 Si, 32 H, Zr, 9 C and 2 N in all, on 1.63 nm², which makes 0.61 of the added species per nm².", "definition": "A binding energy is the energy that takes one electron out of that atom's core shell, with the other electrons relaxed and the nuclei held, as in the main line of an X-ray photoelectron spectrum (XPS). It counts from the clean face's vacuum level, with the substrate's own lines held where they are on the clean face, as spectra are aligned in practice. A measured spectrum counts from the sample's Fermi level, and so lies several eV lower, so it's the distances between the lines here, the substrate's included, that compare with one. A shift is this line less the other, so that a positive one is a higher binding energy. Its initial-state part is the change in the depth of the shell's Kohn–Sham level without a hole, and its final-state part is the rest, which is negative where the hole is better screened. Satellites, multiplets and vibrations are left out.", "method": "Plane-wave PAW DFT in VASP 6.6.1, in r²SCAN, HSE06 and PBEsol, all on that one structure, with a cutoff of 450 eV, real-space projectors, Gaussian smearing of 0.05 eV, the Γ point, and the Coulomb kernel cut off across the vacuum. The PAW files are O, Si_GW, H, Zr_sv, C and N_GW. Each energy is the difference of two self-consistent total energies, with and without the hole (ΔSCF). The hole is spherical and has no spin, and the rest of the core is frozen. The runs have no spin. The electron leaves the slab. Our own classical correction turns the thin slab, with a hole in every cell, into a thick solid with one hole. It treats the hole as a charge in a layered dielectric (after Komsa and Pasquarello, Phys. Rev. Lett. 110, 095505, 2013), whose permittivity is the slab's own answer to a field in r²SCAN. With a hole the bands' fillings are held, with few or no empty bands, so VASP's warnings of too few bands and of their order are expected. The energy is minimised until a step gains under 3 meV, or for at most 16 steps (twice, if those still gain over 30), in PBEsol from the ground state's orbitals, and then in each other functional from the last one's. That aims at the state which grows out of the ground state, though where the hole pulls an empty level down, electrons can drift into it. Charges are Bader's, from critic2, and count the hole's own. They're only a rough guide to a shift, since a hole makes its atom's basin swell, and the border between two atoms of one element moves easily. So a species' gain of Bader electrons overstates what the hole draws from the slab, most of all where its atom is bonded to the surface. A bond here is a distance within about 0.4 Å of the sum of two covalent radii.", "scale": "The calculation gives only differences, so each functional is made to match one measured line of each element, which no shift depends on: Zr 3d5/2 at 178.8 eV from the Fermi level in zirconium (as given by the X-Ray Data Booklet), with HSE06 made to match r²SCAN on ZrCl4 gas instead; O 1s at 539.9 eV in H2O gas (as given by Ozaki et al., 2016); N 1s at 405.52 eV in NH3 gas (as given by Jana and Herbert, 2023); C 1s at 290.84 eV in CH4 gas (as given by Wang and Chong, 2025); Si 2p3/2 at 107.1 eV in SiH4 gas (our estimate from the 107.3 eV that Ozaki et al., 2016 give for Si 2p, which we take for the doublet's centre). ", "known_errors": "Our lab check was on OH, water and small molecules on oxides, half of them on TiO₂. r²SCAN missed 14 measured shifts between two lines of one element in one sample by 0.30 eV on average, or 11% of their mean size (HSE06 by 0.31 eV and PBEsol by 0.29 eV), and by 1.1 at most, and had the right sign in 14 of the 14 of 0.2 eV or more. It missed 4 distances between lines of unlike elements by 0.34 eV on average, or 0.16% (HSE06 by 0.26 eV and PBEsol by 0.53 eV), and by 0.5 at most. That met our own marks. It had no case like this one, with such a species on this sort of substrate, so these values' errors may be larger. A transition metal's own line in a compound is less sure: r²SCAN missed 6 measured shifts of Ti, Cr, Fe and Co between gases by 0.45 eV on average, or 18% (HSE06 by 0.30 eV). The scale of Zr is set in a metallic crystal, and carries over to other materials less well. On such scales r²SCAN's binding energies of gases were off from measurements by -0.1 to +0.1 eV for Sn, -1.2 to -0.3 eV for Ti, -1.1 to -0.3 eV for Cr, +0.3 to +0.4 eV for Fe and +0.2 to +0.9 eV for Co (at most 0.3%), and no other element was tested. A distance between such a line and another element's has that error too, and shifts between like compounds should be surer. On the molecules by which we chose the PAW files, r²SCAN's shifts differed on average from those of all-electron PySCF, whose whole core relaxes, by 0.05 eV for Zr (2%; 4 molecules; 0.05 eV in the final-state part alone), 0.03 eV for O (2%; 8 molecules; 0.05 eV in the final-state part alone), 0.04 eV for N (1%; 8 molecules; 0.02 eV in the final-state part alone), 0.05 eV for C (1%; 10 molecules; 0.03 eV in the final-state part alone) and 0.18 eV for Si (7%; 6 molecules; 0.11 eV in the final-state part alone). In tests on a few insulators and semiconductors, a line moved by 0.03 eV on average and 0.16 at most with the holes twice as far apart, at the same coverage (21 holes, in PBEsol); by 0.03 eV on average and 0.10 at most with a thicker slab (9 holes, in PBEsol); by 0.01 eV on average and 0.08 at most with a finer k-mesh (15 holes, in PBEsol); by 0.03 eV on average and 0.13 at most with a cutoff of 600 eV and exact projectors (9 holes, in r²SCAN). Between our thin slabs of one compound, the distance of the substrate's own lines from each other varies by up to about 0.4 eV (0.7 in SrTiO₃). No shift of a surface species from a free molecule was checked against measurements, and such a one also has the error of the face's vacuum level. The lines are for this coverage, and include the field of the species in the other cells. In three PBEsol tests outside metals, a quarter of the coverage moved a line by 0.14 to 0.37 eV, or 14 to 27% of the species' change to the vacuum level. A line also depends on its structure: bonds 0.02 Å shorter moved one molecule's Hf 4f by 0.22 eV.", "substrate": {"about": "Its own lines are of a hole on one atom near the clean slab's middle, which is only 4 Å under its outermost atoms, moved by their initial-state shifts to the mean of that element's atoms there.", "binding_energy_eV": {"Si 2p3/2": {"r²SCAN": 108.64, "HSE06": 108.69, "PBEsol": 108.4}, "O 1s": {"r²SCAN": 537.97, "HSE06": 537.95, "PBEsol": 537.94}}, "electronic_permittivity_in_the_slab's_middle_in_r²SCAN": 2.2, "change_of_the_vacuum_level_from_the_clean_face's_in_r²SCAN_eV": -0.69}, "lines": [{"line": "Zr 3d5/2", "atom": "Zr1", "which_is": "Zr in C9H17N2O3Zr, bonded to 2 N and 3 C, and to O of the surface", "atoms_like_it_with_itself": 1, "bond_lengths_ang": {"N": [2.02, 2.03], "C": [2.43, 2.53, 2.61], "surface O": [2.02]}, "height_over_the_clean_face's_outermost_heavy_atom_ang": 1.8, "binding_energy_eV": {"r²SCAN": 186.14, "HSE06": 186.07, "PBEsol": 185.85}, "shifts": [{"from": "free ZrCp(NMe2)3's Zr bonded to 3 N and 5 C", "eV": {"r²SCAN": 0.68, "HSE06": 0.67, "PBEsol": 0.66}, "initial-state_part_in_r²SCAN_eV": 1.13, "final-state_part_in_r²SCAN_eV": -0.45}], "in_r²SCAN": {"bader_charge_without_and_with_the_hole_e": [2.3, 2.19], "species'_gain_of_bader_electrons_with_the_hole": 0.18, "correction_for_the_hole's_images_already_included_eV": 2.26}}, {"line": "O 1s", "atom": "O2", "which_is": "O in C9H17N2O3Zr, bonded to 2 O", "atoms_like_it_with_itself": 1, "bond_lengths_ang": {"O": [1.43, 1.47]}, "height_over_the_clean_face's_outermost_heavy_atom_ang": 1.3, "doubt": "Its energy was slow to settle, probably as electrons drifted into a level that the hole pulls down. So every functional's value may include some or all of that transfer, and a measured line may be split, or lie higher. ", "binding_energy_eV": {"r²SCAN": 540.1, "HSE06": 540.51, "PBEsol": 540.07}, "shifts": [{"from": "the substrate's own line", "eV": {"r²SCAN": 2.13, "HSE06": 2.56, "PBEsol": 2.13}, "initial-state_part_in_r²SCAN_eV": 3.38, "final-state_part_in_r²SCAN_eV": -1.25}, {"from": "free O3's O bonded to 2 O", "eV": {"r²SCAN": -7.2, "HSE06": -7.01, "PBEsol": -7.18}, "initial-state_part_in_r²SCAN_eV": -4.21, "final-state_part_in_r²SCAN_eV": -2.99}], "in_r²SCAN": {"bader_charge_without_and_with_the_hole_e": [-0.05, -0.01], "species'_gain_of_bader_electrons_with_the_hole": 0.09, "correction_for_the_hole's_images_already_included_eV": 2.25}}, {"line": "N 1s", "atom": "N3", "which_is": "N in C9H17N2O3Zr, bonded to 2 C and Zr", "atoms_like_it_with_itself": 2, "bond_lengths_ang": {"C": [1.44, 1.46], "Zr": [2.03]}, "height_over_the_clean_face's_outermost_heavy_atom_ang": 2.1, "binding_energy_eV": {"r²SCAN": 403.27, "HSE06": 403.28, "PBEsol": 403.44}, "shifts": [{"from": "free ZrCp(NMe2)3's N bonded to 2 C and Zr (the mean of 3 such atoms, at 402.79 eV in r²SCAN, which lie from 402.59 to 402.92)", "eV": {"r²SCAN": 0.47, "HSE06": 0.47, "PBEsol": 0.45}, "initial-state_part_in_r²SCAN_eV": 1.05, "final-state_part_in_r²SCAN_eV": -0.58}], "in_r²SCAN": {"bader_charge_without_and_with_the_hole_e": [-1.3, -1.2], "species'_gain_of_bader_electrons_with_the_hole": 0.1, "range_of_the_like_atoms'_initial-state_shifts_from_this_one_eV": [0.0, 0.15], "correction_for_the_hole's_images_already_included_eV": 2.25}}, {"line": "C 1s", "atom": "C4", "which_is": "C in C9H17N2O3Zr, bonded to H, O and 2 C", "atoms_like_it_with_itself": 2, "bond_lengths_ang": {"H": [1.09], "O": [1.47], "C": [1.49, 1.57]}, "height_over_the_clean_face's_outermost_heavy_atom_ang": 1.3, "binding_energy_eV": {"r²SCAN": 292.4, "HSE06": 292.6, "PBEsol": 292.35}, "shifts": [{"from": "free ZrCp(NMe2)3's C bonded to H, 2 C and Zr", "eV": {"r²SCAN": 2.57, "HSE06": 2.65, "PBEsol": 2.45}, "initial-state_part_in_r²SCAN_eV": 2.86, "final-state_part_in_r²SCAN_eV": -0.29}], "in_r²SCAN": {"bader_charge_without_and_with_the_hole_e": [0.35, -0.65], "species'_gain_of_bader_electrons_with_the_hole": 0.08, "range_of_the_like_atoms'_initial-state_shifts_from_this_one_eV": [0.0, 0.17], "correction_for_the_hole's_images_already_included_eV": 2.22}}, {"line": "O 1s", "atom": "O5", "which_is": "O in C9H17N2O3Zr, bonded to C and O", "atoms_like_it_with_itself": 2, "bond_lengths_ang": {"C": [1.46], "O": [1.47]}, "hydrogen_bonds": ["accepted from O, 1.99 Å from the H"], "height_over_the_clean_face's_outermost_heavy_atom_ang": 2.0, "doubt": "Its energy was slow to settle, probably as electrons drifted into a level that the hole pulls down. So every functional's value may include some or all of that transfer, and a measured line may be split, or lie higher. ", "binding_energy_eV": {"r²SCAN": 539.28, "HSE06": 539.6, "PBEsol": 539.31}, "shifts": [{"from": "the substrate's own line", "eV": {"r²SCAN": 1.31, "HSE06": 1.64, "PBEsol": 1.37}, "initial-state_part_in_r²SCAN_eV": 2.34, "final-state_part_in_r²SCAN_eV": -1.03}, {"from": "free O3's O bonded to O", "eV": {"r²SCAN": -2.47, "HSE06": -2.16, "PBEsol": -2.46}, "initial-state_part_in_r²SCAN_eV": -0.25, "final-state_part_in_r²SCAN_eV": -2.22}], "in_r²SCAN": {"bader_charge_without_and_with_the_hole_e": [-0.55, -0.34], "species'_gain_of_bader_electrons_with_the_hole": 0.1, "range_of_the_like_atoms'_initial-state_shifts_from_this_one_eV": [0.0, 0.13], "correction_for_the_hole's_images_already_included_eV": 2.24}}, {"line": "C 1s", "atom": "C6", "which_is": "C in C9H17N2O3Zr, bonded to 3 H and N", "atoms_like_it_with_itself": 4, "bond_lengths_ang": {"H": [1.09, 1.1, 1.1], "N": [1.46]}, "height_over_the_clean_face's_outermost_heavy_atom_ang": 2.4, "binding_energy_eV": {"r²SCAN": 290.83, "HSE06": 290.84, "PBEsol": 290.81}, "shifts": [{"from": "free ZrCp(NMe2)3's C bonded to 3 H and N", "eV": {"r²SCAN": 0.02, "HSE06": 0.04, "PBEsol": 0.01}, "initial-state_part_in_r²SCAN_eV": 0.64, "final-state_part_in_r²SCAN_eV": -0.62}], "in_r²SCAN": {"bader_charge_without_and_with_the_hole_e": [0.27, -0.76], "species'_gain_of_bader_electrons_with_the_hole": 0.08, "range_of_the_like_atoms'_initial-state_shifts_from_this_one_eV": [-0.07, 0.22], "correction_for_the_hole's_images_already_included_eV": 2.28}}, {"line": "C 1s", "atom": "C7", "which_is": "C in C9H17N2O3Zr, bonded to H, 2 C and Zr", "atoms_like_it_with_itself": 2, "bond_lengths_ang": {"H": [1.08], "C": [1.42, 1.49], "Zr": [2.43]}, "height_over_the_clean_face's_outermost_heavy_atom_ang": 2.2, "binding_energy_eV": {"r²SCAN": 289.85, "HSE06": 289.91, "PBEsol": 289.94}, "shifts": [{"from": "free ZrCp(NMe2)3's C bonded to H, 2 C and Zr", "eV": {"r²SCAN": 0.02, "HSE06": -0.04, "PBEsol": 0.04}, "initial-state_part_in_r²SCAN_eV": 0.74, "final-state_part_in_r²SCAN_eV": -0.72}], "in_r²SCAN": {"bader_charge_without_and_with_the_hole_e": [-0.19, -1.26], "species'_gain_of_bader_electrons_with_the_hole": 0.09, "range_of_the_like_atoms'_initial-state_shifts_from_this_one_eV": [0.0, 0.32], "correction_for_the_hole's_images_already_included_eV": 2.27}}, {"line": "C 1s", "atom": "C8", "which_is": "C in C9H17N2O3Zr, bonded to H, 2 C and Zr", "atoms_like_it_with_itself": 1, "bond_lengths_ang": {"H": [1.08], "C": [1.38, 1.42], "Zr": [2.53]}, "height_over_the_clean_face's_outermost_heavy_atom_ang": 3.4, "doubt": "Its energy was slow to settle, probably as electrons drifted into a level that the hole pulls down. So every functional's value may include some or all of that transfer, and a measured line may be split, or lie higher. ", "binding_energy_eV": {"r²SCAN": 291.04, "HSE06": 291.26, "PBEsol": 290.99}, "shifts": [{"from": "free ZrCp(NMe2)3's C bonded to H, 2 C and Zr", "eV": {"r²SCAN": 1.2, "HSE06": 1.31, "PBEsol": 1.09}, "initial-state_part_in_r²SCAN_eV": 1.68, "final-state_part_in_r²SCAN_eV": -0.48}], "in_r²SCAN": {"bader_charge_without_and_with_the_hole_e": [-0.21, -1.25], "species'_gain_of_bader_electrons_with_the_hole": 0.09, "correction_for_the_hole's_images_already_included_eV": 2.31}}, {"line": "O 1s", "atom": "O9", "which_is": "surface O bonded to Si, and to Zr of the species", "atoms_like_it_with_itself": 1, "bond_lengths_ang": {"Si": [1.6], "species Zr": [2.02]}, "height_over_the_clean_face's_outermost_heavy_atom_ang": -0.2, "binding_energy_eV": {"r²SCAN": 536.36, "HSE06": 536.34, "PBEsol": 536.39}, "shifts": [{"from": "the substrate's own line", "eV": {"r²SCAN": -1.61, "HSE06": -1.61, "PBEsol": -1.55}, "initial-state_part_in_r²SCAN_eV": -0.8, "final-state_part_in_r²SCAN_eV": -0.81}], "in_r²SCAN": {"bader_charge_without_and_with_the_hole_e": [-1.5, -0.86], "correction_for_the_hole's_images_already_included_eV": 2.12}}], "agreement_of_the_functionals": {"shifts_whose_sign_they_agree_on": 9, "shifts_whose_sign_they_disagree_on": 0, "other_shifts_within_0.1_eV_of_zero_in_one_or_more": 2, "their_mean_span": "0.17 eV, or 10% of the shifts' mean size"}, "clean_face's_top_atoms'_binding_energies_in_r²SCAN_eV": ["O bonded to H and Si, 0.3 Å deep: 538.52", "O bonded to 2 Si, 1.3 Å deep: 538.13", "O bonded to 2 Si, 1.9 Å deep: 538.04", "O bonded to 2 Si, 2.9 Å deep: 537.98"], "structure": {"about": "In Å, with z along the outward normal. The atoms with lines are numbered, and the rest of the species and the slab's nearest atoms follow.", "cell_ang": [[12.857, 0.0, 0.0], [-2.052, 12.692, 0.0], [0.0, 0.0, 23.0]], "atoms": ["Zr1 0.00 0.00 0.00", "O2 1.48 -4.71 -0.50", "N3 -1.99 -0.25 0.29", "C4 1.56 -2.47 -0.43", "O5 0.27 -4.36 0.26", "C6 1.78 2.22 0.63", "C7 1.96 -1.36 0.47", "C8 1.18 -1.51 1.65", "O9 0.29 0.12 -1.99", "C 0.15 -2.92 0.08", "C 0.02 -2.20 1.40", "H 2.94 -0.90 0.43", "H 1.61 -2.29 -1.50", "H -0.66 -2.75 -0.65", "H -0.77 -2.41 2.11", "H 1.39 -1.00 2.59", "C -0.27 2.59 1.85", "N 0.47 1.69 1.00", "H 0.26 2.77 2.79", "H -0.42 3.56 1.37", "H -1.25 2.16 2.09", "H 1.69 3.20 0.16", "H 2.43 2.30 1.51", "H 2.28 1.56 -0.09", "C -2.57 0.95 -0.30", "C -3.03 -1.13 0.78", "H -3.28 0.71 -1.10", "H -1.79 1.59 -0.76", "H -3.08 1.58 0.45", "H -2.61 -2.08 1.10", "H -3.56 -0.68 1.63", "H -3.77 -1.34 0.00", "O 2.36 -3.65 -0.12", "Si 0.22 -0.35 -3.51", "H 3.73 -3.28 -1.38", "H -0.94 -5.37 -0.96", "O 1.11 -1.70 -3.71", "H -0.83 3.68 -1.47", "O -5.19 -2.49 -1.65", "H 4.10 -0.37 -1.70", "O 3.91 0.57 -1.71", "O 0.09 3.92 -1.64", "O -3.76 -0.86 -3.08", "O 0.79 0.77 -4.54", "O -1.29 -0.76 -3.97", "O 4.16 -2.82 -2.12", "O -3.20 3.44 -2.09", "O -2.61 1.46 -3.66", "O -0.07 -4.00 -3.11", "Si 0.97 -3.26 -4.10", "O -1.48 -5.73 -1.68", "O 2.44 -3.92 -3.90", "Si -2.75 -0.10 -4.08", "H -5.97 -3.02 -1.50", "Si -3.45 2.84 -3.59", "Si 3.97 -3.51 -3.59", "Si -5.04 -1.85 -3.14"]}, "run_times": ["the ground state of a slab in VASP, in PBEsol and then r²SCAN and then HSE06, with its answer to a field (143 atoms): 1,127 s on 16 vCPUs (Intel Xeon).", "a core hole of a slab in VASP, in PBEsol and then r²SCAN and then HSE06, 9 runs (143 atoms): 953 to 1,668 s each on 16 vCPUs (AMD EPYC, Intel Xeon)."]}